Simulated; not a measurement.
{"formula": "LiAg2AsBr6", "space_group": "R3", "property": "spin–orbit splittings at the band edges", "method": {"name": "r²SCAN with spin–orbit coupling", "program": "dft", "known_error": "In our tests on 11 semiconductors with no atom heavier than tellurium, r²SCAN's split-off energies were typically 5% under the measured ones (in Carrier and Wei, arXiv:cond-mat/0403409), while its gaps are usually too narrow, and its spin splittings have had only one test against measurement (Sakano et al., arXiv:1205.3005)."}, "notes": ["The bands, and so the gap, were made self-consistent with spin–orbit coupling, with no atom moved.", "Coordinates of k are in the reciprocal axes of the conventional cell.", "The remaining notes are on the crystal's structure and ground state.", "r²SCAN+rVV10 puts Cu's and Ag's filled d levels too high, so such a compound's gap is typically 1 to 2 eV too narrow, and can close."], "values": {"r²SCAN_gap_without_the_coupling_eV": 2.25, "r²SCAN_gap_with_the_coupling_eV": 2.2, "valence_top_at": "near k = (0, 0.47, 0.9)", "conduction_bottom_at": "near k = (0.01, 0.03, 0.01)", "valence_spin_splitting_meV": 6, "valence_spin_splitting_coefficient_α_eV_Å": 0.1, "conduction_spin_splitting_meV": 26, "conduction_spin_splitting_coefficient_α_eV_Å": 0.33}, "structure": {"cell": {"a": 6.822, "c": 19.627}, "sites": [["Li", "3a", 0, 0, 0], ["Ag", "3a", 0, 0, 0.1669], ["Ag", "3a", 0, 0, 0.6668], ["As", "3a", 0, 0, 0.3438], ["Br", "9b", 0.0161, 0.3474, 0.0863], ["Br", "9b", 0.0237, 0.6843, 0.9276]], "relaxed_in": "r²SCAN+rVV10", "starting_structure": "a calculated one from the Alexandria database"}, "ground_state": {"method": "r²SCAN+rVV10", "program": "dft", "energy_above_hull_meV_per_atom": 39, "magnetic_order": "none"}, "notes_on_the_results": {"notes": ["Without the coupling, the conduction edge at Γ has three levels within 375 meV. With it, the second pair of levels there lies 351 meV higher than the first, and the third 473 meV higher. The closest fit to one threefold level has a split-off energy of 212 meV. That doesn't count as a value, since levels so far apart may be unrelated, and fit by chance.", "Without the coupling, the valence edge isn't a threefold level that lies clear of the other bands, so it gets no split-off energy.", "Spins at the valence edge: the band's two branches lie 5.7 meV apart. The edge lies 0.043 Å⁻¹ from the zone-boundary point k = (0, 0.5, 1), where time reversal makes them meet, and 1.6 meV higher than the band there. Near that point they part by 2αk, with a linear coefficient α of 0.10 eV Å roughly along [2 1 −1], 0.06 roughly along [3 2 1], and next to nothing at right angles to both. The spins point towards the point or away from it, in a radial pattern, one way where k lies roughly along [3 1 −1] and the other way where it lies across that. Their component along any one axis makes up at most 68% of their squared length, with each direction of k weighted by its splitting squared. The points that are equivalent to it, or nearly, have other axes, and over them all the share is 38%. Rashba's pattern makes up 10% of the spins' squared length, with the same weights.", "Spins at the conduction edge: the band's two branches lie 26 meV apart. The edge lies 0.039 Å⁻¹ from Γ, where time reversal makes them meet, and 6.2 meV lower than the band there. Near Γ they part by 2αk, with a linear coefficient α of 0.33 eV Å across [0 0 1] and 0.06 along it. The spins mix Rashba's pattern with a radial one. Their component along any one axis makes up at most 49% of their squared length, with each direction of k weighted by its splitting squared. Rashba's pattern makes up 47% of the spins' squared length, with the same weights."]}, "run_times": {"this_property": ["r²SCAN single point, 2 runs (10 atoms): 14 s (50 k-points) and 18 s (196 k-points) on 4 vCPUs (Intel Xeon).", "r²SCAN single point with band energies, 2 runs (10 atoms, 50 k-points): 15 s (bands at 10 k-points) and 26 s (bands at 41 k-points) on 4 vCPUs (Intel Xeon).", "r²SCAN+SOC single point with band energies (10 atoms, 50 k-points, with a search for the band edges over many further k-points): 37 s on 16 vCPUs (Intel Xeon).", "Together these used 15 vCPU-minutes."]}}